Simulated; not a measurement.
{"formula": "Ge3Te2Se", "space_group": "P-3m1", "property": "point defect", "of": {"defect": "Te vacancy"}, "method": {"name": "HSE06 supercell at one k-point, with the atoms held where r²SCAN+rVV10 left them after a search in PBEsol, and corrected for its size", "program": "VASP 6.6.1, with our DFT code for the band gap and the permittivities, and pydefect 0.10.1 for the correction", "known_error": "Seven anion vacancies' levels were 0.5 eV from measured ones on average."}, "notes": ["The remaining notes are on the crystal's structure and ground state.", "With spin–orbit coupling a gap in r²SCAN+rVV10 is usually too narrow, so it needn't be nearer the real one than the gap without."], "caution": "Some of these results are doubtful; see the notes after them.", "structure": {"cell": {"a": 4.118, "c": 10.044}, "sites": [["Ge", "1a", 0, 0, 0], ["Ge", "2d", "1/3", "2/3", 0.3473], ["Te", "2d", "1/3", "2/3", 0.8261], ["Se", "1b", 0, 0, 0.5]], "relaxed_in": "r²SCAN+rVV10", "starting_structure": "a calculated one from the Materials Project"}, "values": {"host_band_gap_eV": 0.42, "stable_charges": [2, 0], "further_charges_may_be_stable": true, "transition_levels": [{"charges": "+2/0", "above_valence_band_eV": 0.23, "below_conduction_band_eV": 0.19}]}, "ground_state": {"method": "r²SCAN+rVV10", "program": "our DFT code", "energy_above_hull_meV_per_atom": 64, "magnetic_order": "none"}, "notes_on_the_results": {"notes": ["Charges from +2 to 0 were calculated, in a supercell of 54 atoms whose images lie 12.3 Å apart. There, at one mean-value k-point, away from Γ, VASP relaxed seven defect structures with PBEsol, and then, with r²SCAN+rVV10, the best at each charge that the defect held. A relaxation stops, often at its first step in the second functional, once it is predicted to gain under 4 meV more in the first or 8 meV in the second, and that gain is counted. One that runs out of steps may have up to 50 meV left. The size correction (after Kumagai and Oba) uses a static permittivity taken as over 200. In our DFT code's perturbation theory with r²SCAN a polar vibration is imaginary, at 117i cm⁻¹, perhaps only for want of k-points, and that vibration is taken as real and very soft. That functional gives this crystal a direct gap of only 0.15 eV, so the permittivity is a rough one, from a coarse k-mesh that avoids the points of high symmetry.", "VASP then ran HSE06 on three of the defect's structures and on the perfect cell, with the atoms held. Those are the states that were stable in r²SCAN or might become so, and the hybrid hasn't tested any other charge. The valence-band top is the perfect cell's highest level, moved by r²SCAN's step from its k-point to the true top, and the gap of 0.4 eV is HSE06's by our DFT code. Spin–orbit coupling is left out, and may narrow that gap by up to a few tenths of an eV.", "As the Fermi level rises through the gap, the defect's charge goes from +2 to 0. (+2/0) lies 0.23 eV above the valence-band top and 0.19 eV below the conduction-band bottom. It takes more than one electron at once (negative U), and there the charge +1 lies 0.19 eV higher by a hydrogen-like estimate. No negative state was found to be stable in the gap.", "Counting from the valence-band top, the study from r²SCAN+rVV10's energies, in the same gap, has (+2/0) at 0.08 eV.", "At a charge of +2, its 6 nearest Ge (at first 2.95 Å away) move about 0.2 Å outwards. At a charge of 0, its 6 nearest Ge (at first 2.95 Å away) move by up to 0.2 Å outwards and 0.6 Å inwards.", "No run was made at a negative charge, since the search stops where PBEsol shows no level of the defect's own for more electrons, so such a state isn't ruled out. That near the valence-band top, and at so high a charge, (+2/0) may not lie in the gap at all, given the error of the correction for the cell's size.", "The remaining notes are on the crystal's structure and ground state.", "Another structure of this formula, one from OQMD in space group P3m1, lies 19 meV per atom below the crystal.", "In r²SCAN+rVV10, a gap as narrow as this crystal's is often half the real one, or less."]}, "run_times": {"this_property": ["Our DFT code, r²SCAN single point, 2 runs (6 atoms): 5 s (72 k-points) and 6 s (243 k-points) on 4 vCPUs.", "Our DFT code, r²SCAN single point with band energies, 4 runs (6 atoms, 144 k-points): from 5 s (bands at 4 k-points) to 11 s (bands at 112 k-points) on 4 vCPUs, summing to 30 s.", "Our DFT code, HSE06 single point with band energies, 2 runs (6 atoms, 144 k-points): 52 s (bands at 3 k-points) and 2.4 min (bands at 8 k-points) on 16 vCPUs.", "Our DFT code, r²SCAN DFPT permittivity and Born charges with their ground state (6 atoms, 81 k-points): 4.1 min on 4 vCPUs (Intel Xeon 6975P-C).", "Our DFT code, r²SCAN DFPT Γ-point phonons with their ground state (6 atoms, 81 k-points): 5.7 min on 4 vCPUs (Intel Xeon 6975P-C).", "pydefect, finite-size charge corrections, 8 runs: 2 s each on 4 vCPUs, summing to 16 s.", "Its runs, timed or not, include those on the perfect crystal, and the semilocal search for the defect's structures."]}}